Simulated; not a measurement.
{"property": "how strain changes a point defect's energies", "host": "zinc-blende CdTe", "formula": "CdTe", "defect": "vanadium on a site of Cd", "symbol": "V_Cd", "method": "Plane-wave PAW DFT, in a supercell of 256 sites with one k-point away from Γ, Gaussian smearing of 0.01 eV and no symmetry, at 0 K and without vibrations, dispersion or spin–orbit coupling. Each charge starts from its own lowest site, structure and spin, which a search of many sites, rebonded shapes and random moves had found in r²SCAN and HSE06, without strain. HSE06 relaxed the atoms to 0.005 eV/Å without strain, and to 0.01 at each strain of the series. DD-r²SCAN and r²SCAN each moved the atoms again, without strain. Each method has its own lattice and elastic constants, and its cutoff's middle is 390 eV in HSE06, 450 eV in DD-r²SCAN and 450 eV in r²SCAN. DD-r²SCAN is a dielectric-dependent global hybrid on r²SCAN, whose 13.3% of exact exchange is the inverse of r²SCAN's optical permittivity. Each relaxed cell was searched for lower electronic states, with an open shell's net spin held. A strained one starts from the unstrained structure and magnetic order, so another form may come lower under strain. Dipoles come from the stress less the perfect supercell's, averaged over the defect's own symmetry. Charged formation energies have Kumagai and Oba's correction, with r²SCAN's static permittivity and its slope in the strain. Their dipoles take the band edge's own slope, in place of the program's estimated offset.", "known_error": "Against measurements, and as a share of their mean size, HSE06 missed the volumes of 12 dopants in Si, Ge, GaAs and diamond by 20% on average, the pressure shifts of 16 levels in Si, Ge, GaAs and InP by 19%, and the traceless dipoles of 6 defects in Si and diamond by 26%, with every clear sign right. Most of those levels' shifts are largely the band's own. No other host was checked, and so no oxide or nitride.", "definitions": "Strain and stress are positive in tension. The conventional cell's a lies along x and its b in the plane of x and y, and tensors are listed as xx, yy, zz, yz, xz and xy. The elastic dipole is minus the formation energy's slope in the strain, with the atoms' chemical potentials fixed. The relaxation volume is that energy's slope in the pressure, where 1 Å³ is 6.24 meV/GPa. It's the crystal's change of volume at a fixed number of sites. An atom's listed neighbours are only its nearest, and may leave out bonds that are over about a tenth longer. A charged defect's values depend on where its electrons go, and have the Fermi level tied to the valence band's top unless they name the conduction band. Where a strain splits either edge, dipoles and slopes take its mean, while the series takes the highest valence state and the lowest conduction one. Under biaxial strain the crystal is a film on the named plane with a free face, and under uniaxial stress a bar along the named direction with free sides, both by linear elasticity. Slopes are for the printed orientation under each equivalent plane or direction. The series takes at each sign the one that lowers the energy most, as if the defect could turn. Each charge is oriented and turned by itself, so the difference of two charges' printed slopes needn't be a level's.", "notes": [], "host_crystal": {"space_group": "F-43m", "a_b_c_Å": {"HSE06": [6.564, 6.564, 6.564], "DD-r²SCAN": [6.542, 6.542, 6.542], "r²SCAN": [6.557, 6.557, 6.557]}, "volume_per_atom_Å3": {"HSE06": 35.35, "DD-r²SCAN": 34.99, "r²SCAN": 35.25}, "bulk_modulus_GPa": {"HSE06": 40, "DD-r²SCAN": 42, "r²SCAN": 40}, "elastic_constants_in_HSE06_GPa": {"C11": 52, "C12": 33, "C44": 20}, "band_gap_eV": {"HSE06": 1.5, "DD-r²SCAN": 1.83, "r²SCAN": 1.17}, "gap_under_pressure_meV_per_GPa": {"HSE06": 86.0, "DD-r²SCAN": 83.7, "r²SCAN": 79.7}, "dipole_to_add_per_unit_charge_for_the_conduction_band_in_HSE06_eV": [3.4, 3.4, 3.4, 0.0, 0.0, 0.0]}, "states": [{"charge": 1, "net_spin_μB": 2, "structure_in_HSE06": {"point_group_within_0.04_Å": "-43m", "in_words": "One V has 4 Te at 2.68 Å, and lies on a site of Cd, which in the perfect crystal has 4 neighbours at a mean 2.84 Å. The largest moments, in μB, are 2.14 on V.", "nearest_atoms_Å": ["V 0.00 0.00 0.00", "Te -1.55 -1.55 -1.55", "Te 1.55 1.55 -1.55", "Te 1.55 -1.55 1.55", "Te -1.55 1.55 1.55"]}, "Bader_charges_and_volumes_in_HSE06": "V +1.28 e and 15.2 Å³; the perfect host's Cd +0.63 e and 24.9 Å³; the perfect host's Te -0.63 e and 45.7 Å³", "elastic_dipole_eV": {"HSE06": [-1.3, -1.3, -1.3, 0.0, 0.0, 0.0], "DD-r²SCAN": [-1.3, -1.3, -1.3, 0.0, 0.0, 0.0], "r²SCAN": [-1.5, -1.5, -1.5, 0.0, 0.0, 0.0]}, "relaxation_volume_Å3": {"HSE06": -5.4, "DD-r²SCAN": -5.0, "r²SCAN": -6.1}, "relaxation_volume_with_the_Fermi_level_at_the_conduction_band_Å3": {"HSE06": 8.4, "DD-r²SCAN": 8.4, "r²SCAN": 6.7}, "slopes_of_the_formation_energy": {"meV_per_%_of_biaxial_strain": {"(0 0 1), (0 1 0), (1 0 0)": {"HSE06": 9, "DD-r²SCAN": 9, "r²SCAN": 10}}, "meV_per_%_of_strain_under_uniaxial_stress": {"[1 1 0], [1 -1 0], [1 0 -1], [0 1 1], [0 1 -1], [1 0 1]": {"HSE06": 5, "DD-r²SCAN": 4, "r²SCAN": 5}}}}, {"charge": 0, "net_spin_μB": 3, "structure_in_HSE06": {"point_group_within_0.04_Å": "3m", "in_words": "One V has 4 Te at 2.78 to 2.79 Å, and lies 0.15 Å from a site of Cd, which in the perfect crystal has 4 neighbours at a mean 2.84 Å. The largest moments, in μB, are 2.78 on V.", "nearest_atoms_Å": ["V 0.00 0.00 0.00", "Te -1.61 -1.61 -1.61", "Te 1.68 1.68 -1.45", "Te 1.68 -1.45 1.68", "Te -1.45 1.68 1.68"]}, "Bader_charges_and_volumes_in_HSE06": "V +1.14 e and 17.7 Å³", "elastic_dipole_eV": {"HSE06": [-1.3, -1.3, -1.3, 0.7, 0.7, 0.7], "DD-r²SCAN": [-1.3, -1.3, -1.3, 0.7, 0.7, 0.7], "r²SCAN": [-1.8, -1.8, -1.8, 0.8, 0.8, 0.8]}, "relaxation_volume_Å3": {"HSE06": -5.5, "DD-r²SCAN": -4.9, "r²SCAN": -7.0}, "slopes_of_the_formation_energy": {"meV_per_%_of_biaxial_strain": {"(0 0 1), (0 1 0), (1 0 0)": {"HSE06": 9, "DD-r²SCAN": 9, "r²SCAN": 12}}, "meV_per_%_of_strain_under_uniaxial_stress": {"[1 1 0], [0 1 1], [1 0 1]": {"HSE06": -3, "DD-r²SCAN": -3, "r²SCAN": -2}, "[1 -1 0], [1 0 -1], [0 1 -1]": {"HSE06": 12, "DD-r²SCAN": 12, "r²SCAN": 14}}}}], "levels": [{"transition": "(+1/0)", "above_the_valence_band_eV": {"HSE06": 0.62, "DD-r²SCAN": 0.71, "r²SCAN": 0.66}, "growth_of_its_distance_from_the_valence_band_meV_per_GPa": {"HSE06": -1, "DD-r²SCAN": 0, "r²SCAN": -6}, "growth_of_its_distance_from_the_conduction_band_meV_per_GPa": {"HSE06": 87, "DD-r²SCAN": 83, "r²SCAN": 86}}], "agreement_of_the_methods": "Each of the defect's volumes and slopes has 3 methods. Of the 8 that aren't close to zero, they differ on the sign of 1 (the shift of (+1/0) from the valence band), and their range is a median 19% of the largest size. They differ on the order of the charges' volumes.", "series_in_HSE06": {"hydrostatic_pressure": {"volume_change_%": [-1.5, 0.0, 1.5], "pressure_GPa": [0.61, 0.0, -0.57], "band_gap_eV": [1.552, 1.501, 1.45], "charge_+1": {"change_in_formation_energy_meV": [-20, 0, 19], "the_same_at_the_conduction_band_meV": [31, 0, -31], "mean_distance_from_V_to_its_4_nearest_Te_Å": [2.673, 2.684, 2.695]}, "charge_0": {"change_in_formation_energy_meV": [-21, 0, 19], "mean_distance_from_V_to_its_4_nearest_Te_Å": [2.768, 2.784, 2.799]}, "(+1/0)_above_the_valence_band_eV": [0.615, 0.615, 0.616]}, "biaxial_strain_on_(0 0 1)_unless_another_is_named": {"strain_%": [-2.0, -1.0, 0.0, 1.0, 2.0], "stress_GPa": [-0.88, -0.43, 0.0, 0.41, 0.79], "volume_change_per_unit_strain": 0.7, "band_gap_eV": [1.487, 1.497, 1.501, 1.427, 1.356], "rise_of_the_valence_top_beyond_its_mean_slope_meV": [56, 27, 0, 48, 92], "what_spin–orbit_coupling_would_add_to_that_rise_meV": [2, 1, 0, -23, -43], "charge_+1": {"change_in_formation_energy_meV": [33, 16, 0, 57, 107], "the_same_at_the_conduction_band_meV": [20, 13, 0, -17, -37], "mean_distance_from_V_to_its_4_nearest_Te_Å": [2.674, 2.679, 2.684, 2.689, 2.695]}, "charge_0": {"change_in_formation_energy_meV": [-37, -15, 0, -4, -12], "mean_distance_from_V_to_its_4_nearest_Te_Å": [2.768, 2.776, 2.784, 2.789, 2.796]}, "(+1/0)_above_the_valence_band_eV": [0.545, 0.584, 0.615, 0.554, 0.496]}, "uniaxial_stress_along_[1 1 0]_unless_another_is_named": {"strain_%": [-1.0, 0.0, 1.0], "stress_GPa": [-0.42, 0.0, 0.41], "volume_change_per_unit_strain": 0.35, "band_gap_eV": [1.472, 1.501, 1.464], "rise_of_the_valence_top_beyond_its_mean_slope_meV": [40, 0, 24], "what_spin–orbit_coupling_would_add_to_that_rise_meV": [-18, 0, -5], "charge_+1": {"change_in_formation_energy_meV": [35, 0, 28], "the_same_at_the_conduction_band_meV": [6, 0, -9], "mean_distance_from_V_to_its_4_nearest_Te_Å": [2.681, 2.684, 2.686]}, "charge_0": {"direction": ["[1 -1 0]", null, "[1 1 0]"], "change_in_formation_energy_meV": [-13, 0, -15], "mean_distance_from_V_to_its_4_nearest_Te_Å": [2.78, 2.784, 2.785]}, "(+1/0)_above_the_valence_band_eV": [0.568, 0.615, 0.573]}}, "run_times": ["HSE06 relaxation and search for lower states of the perfect supercell, in the DFT code (256 atoms): 171 s on one H100.", "HSE06 relaxation and search for lower states, in the DFT code, 2 runs (256 atoms): 212 to 316 s each on one H100.", "HSE06 relaxations and searches for lower states under strain of the perfect supercell, in the DFT code, 4 runs (256 atoms): 313 to 651 s each on one H100.", "HSE06 relaxations and searches for lower states under strain, in the DFT code, 2 runs (256 atoms): 1,433 to 2,711 s each on one H100.", "DD-r²SCAN relaxation and search for lower states of the perfect supercell, in the DFT code (256 atoms): 246 s on one H100.", "DD-r²SCAN relaxation and search for lower states, in the DFT code, 2 runs (256 atoms): 294 to 458 s each on one H100.", "r²SCAN relaxation and search for lower states of the perfect supercell, in the DFT code (256 atoms): 874 s on 32 vCPUs (Intel Xeon).", "r²SCAN relaxation and search for lower states, in the DFT code, 2 runs (256 atoms): 1,297 to 2,828 s each on 32 vCPUs (AMD EPYC 9755)."]}